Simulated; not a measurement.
{"formula": "Y6TeSe3S2", "space_group": "C2/m", "property": "plasma frequency and Fermi velocity", "method": {"name": "r²SCAN", "program": "The DFT code and BoltzTraP2 26.3.1", "known_error": "In our tests on 28 metals, its plasma frequencies missed the measured ones by 13% in the median and were mostly too high, most of all in the magnets Fe and FeSn, at 1.7 and 2.6 times the measured."}, "notes": ["BoltzTraP2 interpolated the bands from 4521 irreducible k-points. The sums over the Fermi surface are at 300 K, without spin–orbit coupling. The plasma frequency is Drude's, unscreened. All electrons are taken to have one mean free path λ, which isn't calculated. Correlations that make electrons heavier are left out."], "values": {"plasma_frequency_eV": 3.64, "rms_fermi_velocity_1e5_m_per_s": 5.28, "resistivity_times_mean_free_path_1e-16_ohm_m2": 21.2, "lowest_plasma_frequency_eV": 2.99, "highest_plasma_frequency_eV": 4.04, "resistivity_times_mean_free_path_along_best_axis_1e-16_ohm_m2": 17.5, "resistivity_times_mean_free_path_along_worst_axis_1e-16_ohm_m2": 30.0}, "structure": {"cell": {"a": 17.797, "b": 4.056, "c": 8.192, "beta": 103.64}, "sites": [["Y", "4i", 0.1716, 0, 0.5704], ["Y", "4i", 0.1746, 0, 0.1138], ["Y", "4i", 0.4877, 0, 0.7254], ["Te", "2a", 0, 0, 0], ["Se", "2c", 0, 0, 0.5], ["Se", "4i", 0.3384, 0, 0.1645], ["S", "4i", 0.3298, 0, 0.6609]], "relaxed_in": "r²SCAN", "starting_structure": "a calculated one from the Alexandria database"}, "ground_state": {"method": "r²SCAN", "program": "dft", "energy_above_hull_meV_per_atom": 55, "magnetic_order": "none"}, "notes_on_the_results": {"notes": ["The plasma frequency is 4.04 eV along b, 3.80 at 11° from the normal to the bc plane and 2.99 at 11° from c, with a root mean square of 3.64. On their own k-mesh, these sums have 0.43 states per eV and atom at the Fermi level.", "The resistivity times λ is 17.5 × 10⁻¹⁶ Ω m² along b, 19.4 at 7° from the normal to the bc plane and 30.0 at 7° from c, with a harmonic mean of 21.2."]}, "run_times": {"this_property": ["r²SCAN single point with band energies, 11 runs (12 atoms, 160 k-points): from 13 s (bands at 85 k-points) to 61 s (bands at 1,507 k-points) on 16 vCPUs (AMD EPYC), summing to 6.2 min.", "BoltzTraP2, band interpolation and Boltzmann transport, 4 runs (12 atoms, 6 bands): from 4 s (85 irreducible k-points) to 11 s (1,453 irreducible k-points) on 4 vCPUs (AMD EPYC), summing to 25 s.", "BoltzTraP2, band interpolation and Boltzmann transport (12 atoms, 6 bands, 4,521 irreducible k-points): 54 s on 32 vCPUs (AMD EPYC).", "Together these used 2.2 vCPU-hours."]}}